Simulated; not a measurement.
{"formula": "Ac2AlRhO6", "space_group": "Fm-3m", "property": "spin–orbit splittings at the band edges", "method": {"name": "r²SCAN with spin–orbit coupling", "program": "dft", "known_error": "In our tests on 11 semiconductors with no atom heavier than tellurium, r²SCAN's split-off energies were typically 5% under the measured ones (in Carrier and Wei, arXiv:cond-mat/0403409), while its gaps are usually too narrow, and its spin splittings have had only one test against measurement (Sakano et al., arXiv:1205.3005)."}, "notes": ["The bands, and so the gap, were made self-consistent with spin–orbit coupling, with no atom moved.", "The crystal has an inversion, which with time reversal keeps every level twofold, so no band's spins are split.", "The remaining notes are on the crystal's structure and ground state.", "In our tests on compounds of Rh, Ir, Pd, Pt or Au with oxygen or a halogen, the gap in r²SCAN was typically 30 to 50% narrower than HSE06's, which may itself be too wide."], "values": {"r²SCAN_gap_without_the_coupling_eV": 1.62, "r²SCAN_gap_with_the_coupling_eV": 1.56, "valence_top_at": "X", "conduction_bottom_at": "X", "valence_spin_splitting_meV": 0, "valence_spin_splitting_coefficient_α_eV_Å": 0, "conduction_spin_splitting_meV": 0, "conduction_spin_splitting_coefficient_α_eV_Å": 0}, "structure": {"cell": {"a": 7.857}, "sites": [["Al", "4a", 0, 0, 0], ["Rh", "4b", 0.5, 0.5, 0.5], ["Ac", "8c", 0.25, 0.25, 0.25], ["O", "24e", 0.2413, 0, 0]], "relaxed_in": "r²SCAN", "starting_structure": "a calculated one from the Alexandria database"}, "ground_state": {"method": "r²SCAN", "program": "dft", "energy_above_hull_meV_per_atom": 8, "magnetic_order": "none"}, "notes_on_the_results": {"notes": ["Without the coupling, neither edge is a threefold level that lies clear of the other bands, so no split-off energy is given."]}, "run_times": {"this_property": ["r²SCAN+SOC single point with band energies (10 atoms, 4×4×4 k-mesh, with a search for the band edges over many further k-points): 14 s on 16 vCPUs (AMD EPYC)."]}}